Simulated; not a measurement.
{"formula": "Sr4Fe3MoO12", "space_group": "Im-3m", "property": "refractive index and optical absorption", "method": {"name": "r²SCAN+U by independent particles, moved to HSE06's gap, without excitons, local fields, phonons or spin–orbit coupling", "program": "dft", "known_error": "We have no test on magnets, and in our tests on 54 other crystals with direct gaps over 1.2 eV, it missed the refractive index measured below the gap by 3% on average."}, "notes": ["HSE06 can hold up moments and open a false gap in a compound that is really a metal, as many with one d electron or a mixed valence are.", "The onsets share the error of HSE06's gap. In our tests on 44 magnetic insulators of 3d metals, HSE06 missed the measured gap, mostly an edge of absorption, by 0.7 eV on average, and was usually too wide.", "The remaining notes are on the crystal's structure and ground state.", "In our tests on oxides, the gap in r²SCAN with a U missed measured ones by 0.5 eV on average, and was about as often too wide as too narrow.", "r²SCAN+U can choose the wrong magnetic order, or give one to a crystal that really has none."], "caution": "Some of these results are doubtful; see the notes after them.", "structure": {"cell": {"a": 7.845}, "sites": [["Sr", "8c", 0.25, 0.25, 0.25], ["Fe", "6b", 0, 0.5, 0.5], ["Mo", "2a", 0, 0, 0], ["O", "12d", 0.25, 0, 0.5], ["O", "12e", 0.2415, 0, 0]], "relaxed_in": "r²SCAN+U (U = 2.5 eV on Fe and 2.7 eV on Mo)", "starting_structure": "a calculated one from the Alexandria database"}, "values": {"refractive_index_at_long_wavelengths": 2.63, "electronic_permittivity": 6.91, "refractive_index_at_589_nm": 2.3, "abbe_number": null, "onset_of_direct_absorption_at_1_per_μm_eV": 1.33, "onset_above_band_gap_eV": 0.01, "onset_of_direct_absorption_at_10_per_μm_eV": 1.67, "direct_absorption_at_589_nm_per_μm": 19, "efficiency_of_an_ideal_solar_cell_0.5_μm_thick_by_direct_absorption_percent": 33.1}, "ground_state": {"method": "r²SCAN+U", "program": "dft", "energy_above_hull_meV_per_atom": 14, "magnetic_order": "antiferromagnetic"}, "notes_on_the_results": {"notes": ["Every transition is moved up by 0.74 eV, which makes the least direct gap 1.32 eV, as in HSE06. That is also its band gap. The calculated cell, of 40 atoms, is nearly 8 copies of a smaller one, whose bands it folds together, so the least direct gap here may be an indirect gap of that smaller cell.", "The transition across r²SCAN+U's least direct gap is allowed: its Kane energy 2|p|²/m is 1.37 eV, as a mean over polarisations. That is summed over the 2 transitions within about 0.03 eV of the lowest.", "Some polarisation reaches 1 per μm at 1.32 eV, and at 1.89 eV all of them do, a spread of 0.56 eV.", "Up to 8 eV, the mean ε₂, smoothed by 0.1 eV, has peaks of 6.1 at 1.9 eV, 7.1 at 4.4 eV and 4.7 at 5.6 eV.", "Light of 589 nm lies above the direct gap, so the index there is the real part of a complex one, which we haven't tested and which can change fast with the wavelength. The mean index doesn't rise from 656 nm to 486, where it is 2.82 and 2.15, so it has no Abbe number.", "Sunlight (AM1.5G) offers 35.4 mA/cm² above the band gap of 1.32 eV, of which a film 500 nm thick on a mirror, with no reflection at its front, absorbs 35.0. With only the radiative loss of a perfect absorber with that gap, a film's efficiency would be 33.1%. That is as uncertain as the absorption near the edge.", "The shift exceeds the gap that it corrects, so the strength of the absorption near the edge is uncertain. Where that absorption is strong, the index is uncertain too, even at long wavelengths. In a magnet one shift for all transitions is crude, and those within an ion's own shell, which colour many such crystals, are missing. Its magnetic order, with its orbitals, has less symmetry than the given structure, and so adds to any difference between polarisations. Domains, or warmth, would average that part out.", "The order of its spins splits polarisations that the given structure makes alike, so the spread of the onsets is unsure, and the birefringence may owe something to that order.", "The remaining notes are on the crystal's structure and ground state.", "Another structure of this formula, one from the Materials Project in space group P4/mmm, lies 6 meV per atom below the crystal.", "In its magnetic order, a distortion strains the crystal by up to 1.0% and shifts atoms by up to 0.05 Å, which is averaged out in the structure that is given."]}, "run_times": {"this_property": ["HSE06 single point with band energies (40 atoms, 3×3×3 k-mesh, bands at 5 k-points, spin-polarised): 55 s on 32 vCPUs (AMD EPYC).", "r²SCAN+U single point with independent-particle optics (40 atoms, 5×5×5 k-mesh, 363 bands, k·p interpolation between the k-points, spin-polarised): 2.5 min on 16 vCPUs (AMD EPYC).", "r²SCAN+U single point with independent-particle optics (40 atoms, 5×5×5 k-mesh, 1 k-point for the optics, 130 empty bands, spin-polarised): 50 s on 16 vCPUs (AMD EPYC).", "Together these used 82 vCPU-minutes."]}}